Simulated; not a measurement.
{"formula": "In2UBr2Cl4", "space_group": "C2/m", "property": "magnetic ground state among collinear orders", "method": {"name": "r²SCAN+U (U = 1 eV on uranium)", "program": "dft", "known_error": "On oxides and halides of Ce and uranium we have tested it on only two measured magnets, which are too few to give its error."}, "notes": ["The moments are spins alone, and a site's is that within a sphere whose radius is about 0.4 of its atom's shortest bond.", "The values with spin–orbit coupling rest on a further run, with no atom moved and the spins started along c. All the others leave it out. A small change in an actinide's spin doesn't show that the coupling matters little.", "The moments on uranium are the spins alone, without the orbital moment, which opposes the spin and is usually as large or larger. The real moments on uranium, and their order, may be quite different, or they may vanish.", "In our tests on UO₂, CeO₂ and CeF₃, the gap in r²SCAN+U was about 1 to 3 eV too narrow (against the measured gaps in Chen and Kaltsoyannis, J. Phys. Chem. C 126, 11426, 2022; Lukens et al., Chemical Science, 2023; and Itoh et al., Journal of Luminescence, 2009)."], "caution": "Some of these results are doubtful; see the notes after them.", "values": {"magnetic_order": "ferromagnetic", "kind_of_order_is_decided_in_this_method": false, "net_moment_μB_per_formula_unit": 2.0, "magnetisation_T": 0.074, "site_moments_μB": {"U": 1.9}, "with_spin_orbit": {"sizes_of_spin_moments_μB": {"U": 1.78}, "net_spin_moment_μB_per_formula_unit": 1.89}, "without_it_on_the_same_k_points": {"sizes_of_spin_moments_μB": {"U": 1.9}, "net_spin_moment_μB_per_formula_unit": 2.0}, "list_of_orders": [{"order": "spins opposed in none of the U–U pairs at 6.78 Å, all at 7.22 Å and half at 7.39 Å", "energy_meV_per_magnetic_atom": -1.1}, {"order": "spins opposed in all of the U–U pairs at 6.78 Å, none at 7.22 Å and none at 7.39 Å", "energy_meV_per_magnetic_atom": -1.0}, {"order": "spins opposed in all of the U–U pairs at 6.78 Å, all at 7.22 Å and half at 7.39 Å", "energy_meV_per_magnetic_atom": -0.9}, {"order": "parallel spins", "energy_meV_per_magnetic_atom": 0}]}, "structure": {"cell": {"a": 12.887, "b": 7.217, "c": 6.783, "beta": 95.12}, "sites": [["In", "4i", 0.2991, 0, 0.7522], ["U", "2a", 0, 0, 0], ["Br", "4i", 0.1385, 0, 0.3405], ["Cl", "8j", 0.1201, 0.2507, 0.8525]], "relaxed_in": "r²SCAN+U (U = 1 eV on uranium)", "starting_structure": "a calculated one from the Alexandria database"}, "ground_state": {"method": "r²SCAN+U", "program": "dft", "energy_above_hull_meV_per_atom": 79}, "notes_on_the_results": {"notes": ["By their coarse meshes of k-points, the list's energies can be several meV off.", "The magnetic order is undecided, since the lowest states are too close to rank with confidence. One of them has opposed spins and no net moment, and the values are for another.", "This is the lowest state found from 11 collinear starts. The list's distances and energies, per U, are from rougher runs with fewer k-points, on the structure relaxed from parallel spins. With the full k-points, and relaxed only where that promised a gain, the best other state lies within 0.1 meV per U of it. In the rougher runs, an opposed order at −1.0 meV per U has a gap in r²SCAN+U that is 0.12 eV wider than parallel spins'. The list leaves out further states, from 0.0 up.", "The electrons with a U may settle in several states, and this is the lowest that a search found in this cell."]}}